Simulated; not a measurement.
{"formula": "BaScAu2Sb2", "space_group": "P-3m1", "property": "relaxed structure and formation energy", "method": {"name": "r²SCAN+rVV10", "program": "dft"}, "notes": ["A learned potential took the relaxation's first steps, and DFT finished it. No distortion of lower symmetry was looked for, except any that an order of spins or orbitals brings, so the crystal may be unstable against one.", "The values with spin–orbit coupling rest on a further run, with no atom moved. All the others leave it out.", "The hull is built from a list of measured and predicted phases of these elements, in the same method. Most of those were relaxed by a learned potential and then loosely by DFT, which in a few left the potential's cell as it was.", "In our tests the cohesive energies of 22 transition metals missed by 0.4 eV per atom on average, and a compound carries its elements' errors in proportion.", "The states at the Fermi level are averaged over about 0.1 eV.", "Our list of phases has no other structure of this formula, so none was compared."], "values": {"formation_energy_eV_per_atom": -0.844, "energy_above_hull_meV_per_atom": 92, "cohesive_energy_eV_per_atom": 4.12, "band_gap_eV": 0.0, "states_at_fermi_level_per_eV_per_atom": 0.55, "unenhanced_sommerfeld_coefficient_mJ_per_K2_per_mol_of_atoms": 1.31, "density_g_per_cm3": 8.8, "volume_Å3_per_atom": 25.78, "magnetic_order": "none", "formation_energy_with_spin_orbit_eV_per_atom": -0.853, "band_gap_with_spin_orbit_eV": 0.0, "states_at_fermi_level_with_spin_orbit_per_eV_per_atom": 0.56, "dimensions_of_bonding": 3, "is_polar": false, "nearest_neighbours_Å": {"Au–Sb": 2.73, "Sc–Au": 2.99, "Ba–Sb": 3.49}, "neighbours": {"Ba": "6 Sb at 3.49 Å and 6 Au at 3.89 Å", "Sc": "6 Au at 2.99 Å and 6 Sb at 3.29 Å", "Au": "4 Sb (3 at 2.73 and 1 at 3.26 Å), 3 Sc at 2.99 Å, 3 Au at 3.79 Å and 3 Ba at 3.89 Å", "Sb": "4 Au (3 at 2.73 and 1 at 3.26 Å), 3 Sc at 3.29 Å and 3 Ba at 3.49 Å"}, "lowest_mixture_of_other_formulas": [{"formula": "BaAuSb", "space_group": "P6_3/mmc", "share_of_atoms": 0.5, "formation_energy_eV_per_atom": -1.061, "structure_is_from": "the Materials Project"}, {"formula": "ScAu2", "space_group": "I4/mmm", "share_of_atoms": 0.25, "formation_energy_eV_per_atom": -0.869, "structure_is_from": "the Materials Project"}, {"formula": "ScSb", "space_group": "Fm-3m", "share_of_atoms": 0.167, "formation_energy_eV_per_atom": -1.13, "structure_is_from": "the Materials Project"}, {"formula": "Sb", "share_of_atoms": 0.083}], "energy_above_that_mixture_meV_per_atom": 92}, "structure": {"cell": {"a": 4.63, "c": 8.331}, "sites": [["Ba", "1a", 0, 0, 0], ["Sc", "1b", 0, 0, 0.5], ["Au", "2d", "1/3", "2/3", 0.3385], ["Sb", "2d", "1/3", "2/3", 0.7301]], "relaxed_in": "r²SCAN+rVV10", "before_relaxation": {"source": "a calculated one from the Alexandria database", "space_group": "P-3m1", "cell": {"a": 4.715, "c": 8.319}, "sites": [["Ba", "1a", 0, 0, 0], ["Sc", "1b", 0, 0, 0.5], ["Au", "2d", "1/3", "2/3", 0.3411], ["Sb", "2d", "1/3", "2/3", 0.7283]]}}, "notes_on_the_results": {"notes": ["The formation energy is relative to bcc Ba, hcp Sc (ferromagnetic in r²SCAN+rVV10, unlike the real metal; the moments lower that metal by about 40 meV per Sc atom), fcc Au and rhombohedral Sb.", "No lower state came from starting with parallel or opposed spins."], "on_the_method": {"known_error": "On compounds with a large volume per atom in our tests, it missed measured formation enthalpies by 0.06 eV per atom and volumes by 1.7% on average. Its competing phases and elements may have used any of our builds. Put on one zero, their energies agreed within 0.13 meV per atom in nine of ten, but about one magnetic run in fifty ended in another state."}}, "run_times": {"relaxation_and_ground_state": ["The learned potential PET-MAD, first guess at the structure, which DFT may not use (6 atoms): 12 s on 4 vCPUs (AMD EPYC).", "r²SCAN+rVV10 single point, 7 runs (6 atoms): from 14 s (243 k-points, light settings) to 25 s (648 k-points) on 4 vCPUs (Intel Xeon), summing to 2.2 min.", "r²SCAN+rVV10 single point, 3 runs (12 atoms, 144 k-points, spin-polarised, light settings): 10 to 24 s each on 16 vCPUs, summing to 47 s.", "r²SCAN+rVV10 relaxation (6 atoms, 288 k-points, 5 steps): 9 s on 16 vCPUs (Intel Xeon).", "r²SCAN+rVV10 single point with band energies (6 atoms, 375 k-points, bands at 161 k-points): 5 s on 16 vCPUs (AMD EPYC).", "r²SCAN+rVV10 single point with density of states (6 atoms, 196 k-points, 1,568-point k-mesh for the density of states): 8 s on 16 vCPUs (Intel Xeon).", "r²SCAN+rVV10+SOC single point with density of states (6 atoms, 196 k-points, 1,568-point k-mesh for the density of states): 17 s on 16 vCPUs (AMD EPYC).", "Together these used 32 vCPU-minutes."]}}